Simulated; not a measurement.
{"formula": "Nb3PoAt7", "space_group": "P3m1", "property": "electric field gradients and quadrupole couplings", "method": {"name": "r²SCAN+rVV10", "program": "dft", "known_error": "In our tests on 74 crystals, 83 quadrupole couplings of various elements lay typically 10% from the measured ones, and within 25% four times in five, though small ones can be far off."}, "notes": ["The gradients are for atoms at rest. Vzz is the tensor's principal value of largest size. A coupling is the size of eQVzz/h, for the isotope's tabulated quadrupole moment Q (Stone, IAEA, INDC(NDS)-0833, 2021). A site's number counts its element's sites in the structure's order.", "Spin–orbit coupling is left out, which can move the gradients at and beside Po and At. In our tests it moved some heavy elements' by next to nothing, and Bi's in Bi₂Se₃ by over half.", "The remaining notes are on the crystal's structure and ground state.", "Nearly all the compounds of At and Po from which the hull is built are copies of like elements' compounds, so a missing competing phase is likelier than usual.", "Spin–orbit coupling, left out unless a result names it, is strong in At. In our r²SCAN tests it raised four astatides' formation energies by 0.2 eV per At atom, lowered KAtF₄'s by as much, and narrowed the astatides' gaps by up to 0.9 eV.", "Without spin–orbit coupling, the gap in r²SCAN+rVV10 of a compound of Pb, Bi or Po can be far wider than the real one, as it is in PbTe and Bi₂Te₃.", "With spin–orbit coupling a gap in r²SCAN+rVV10 is usually too narrow, so it needn't be nearer the real one than the gap without."], "caution": "Some of these results are doubtful; see the notes after them.", "values": {"sites": {"Nb": {"Vzz_1e21_V_per_m2": -8.75, "asymmetry": 0.03, "Vzz_axis": "at 21° to its shortest bond (to Po)", "isotope": "93Nb", "quadrupole_coupling_size_MHz": 67.7, "highest_NQR_line_MHz": 11.3}, "Po": {"Vzz_1e21_V_per_m2": -3.06, "asymmetry": 0.0}, "At1": {"Vzz_1e21_V_per_m2": -33.5, "asymmetry": 0.0}, "At2": {"Vzz_1e21_V_per_m2": -64.7, "asymmetry": 0.81}, "At3": {"Vzz_1e21_V_per_m2": -35.4, "asymmetry": 0.92}}}, "structure": {"cell": {"a": 7.87, "c": 7.161}, "sites": [["Nb", "3d", 0.1293, 0.8707, 0], ["Po", "1a", 0, 0, 0.3036], ["At", "1b", "1/3", "2/3", 0.7868], ["At", "3d", 0.5019, 0.4981, 0.2245], ["At", "3d", 0.8297, 0.1703, 0.7331]], "relaxed_in": "r²SCAN+rVV10", "starting_structure": "a guess, made by putting other elements into another crystal's structure, with its cell estimated from like compounds, by learned potentials and a fit to DFT's volumes"}, "ground_state": {"method": "r²SCAN+rVV10", "program": "dft", "energy_above_hull_meV_per_atom": 0, "magnetic_order": "none"}, "notes_on_the_results": {"notes": ["Among the atoms of Nb, Vzz lies along 3 different directions.", "By Löwdin's projections, Nb's d orbitals hold 4.25 electrons, and dxy + dx²−y² − (dxz + dyz)/2 − dz² is −0.49, with z along the axis of Vzz. These counts move charge from anions to cations, so they compare only between sites with like neighbours, and to about 0.03 electron. A positive imbalance makes Vzz more positive, but uneven p orbitals, which aren't counted, often outweigh it.", "We haven't compared a gradient at Po, At1, At2 and At3 with measurement, so the known error doesn't cover it.", "Where the asymmetry is near 1, Vzz's sign and axis say little.", "The remaining notes are on the crystal's structure and ground state.", "Spin–orbit coupling takes the ground state's density of states at the Fermi level from 0.00 to 0.08 per eV per atom."]}, "run_times": {"this_property": ["r²SCAN+rVV10 single point with electric field gradients (11 atoms, 150 k-points): 2.3 min on 4 vCPUs (Intel Xeon).", "r²SCAN+rVV10 single point (11 atoms, 150 k-points): 3.1 min on 4 vCPUs (Intel Xeon).", "Together these used 22 vCPU-minutes."]}}